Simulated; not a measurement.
{"formula": "CaB2O4", "space_group": "Pccn", "property": "electric field gradients and quadrupole couplings", "method": {"name": "r²SCAN", "program": "dft", "known_error": "In our tests on 74 crystals, 83 quadrupole couplings of various elements lay typically 10% from the measured ones, and within 25% four times in five, though small ones can be far off."}, "notes": ["The gradients are for atoms at rest. Vzz is the tensor's principal value of largest size. A coupling is the size of eQVzz/h, for the isotope's tabulated quadrupole moment Q (Stone, IAEA, INDC(NDS)-0833, 2021). A site's number counts its element's sites in the structure's order.", "The remaining notes are on the crystal's structure and ground state.", "The gap in r²SCAN is typically 20 to 30% too narrow, by our tests."], "caution": "Some of these results are doubtful; see the notes after them.", "values": {"sites": {"Ca": {"Vzz_1e21_V_per_m2": -2.04, "asymmetry": 0.23, "isotope": "43Ca", "quadrupole_coupling_size_MHz": 2.01, "highest_NQR_line_MHz": 0.429}, "B1": {"Vzz_1e21_V_per_m2": 2.57, "asymmetry": 0.24, "Vzz_axis": "at 89° to its shortest bond (to O)", "isotope": "11B", "quadrupole_coupling_size_MHz": 2.52, "highest_NQR_line_MHz": 1.27}, "B2": {"Vzz_1e21_V_per_m2": -0.27, "asymmetry": 0.91, "Vzz_axis": "at 53° to its shortest bond (to O)", "isotope": "11B", "quadrupole_coupling_size_MHz": 0.266, "highest_NQR_line_MHz": 0.15}, "O1": {"Vzz_1e21_V_per_m2": 8.27, "asymmetry": 0.07, "isotope": "17O", "quadrupole_coupling_size_MHz": 5.12, "highest_NQR_line_MHz": 1.53}, "O2": {"Vzz_1e21_V_per_m2": 5.21, "asymmetry": 0.72, "isotope": "17O", "quadrupole_coupling_size_MHz": 3.23, "highest_NQR_line_MHz": 0.894}, "O3": {"Vzz_1e21_V_per_m2": 8.42, "asymmetry": 0.04, "isotope": "17O", "quadrupole_coupling_size_MHz": 5.21, "highest_NQR_line_MHz": 1.56}, "O4": {"Vzz_1e21_V_per_m2": 9.75, "asymmetry": 0.93, "isotope": "17O", "quadrupole_coupling_size_MHz": 6.03, "highest_NQR_line_MHz": 1.61}}}, "structure": {"cell": {"a": 8.361, "b": 13.825, "c": 5.008}, "sites": [["Ca", "8e", 0.1159, 0.1435, 0.1219], ["B", "8e", 0.0363, 0.6374, 0.8739], ["B", "8e", 0.2456, 0.5501, 0.1281], ["O", "8e", 0.1006, 0.6093, 0.1126], ["O", "8e", 0.1054, 0.1861, 0.6297], ["O", "8e", 0.1109, 0.6133, 0.6403], ["O", "8e", 0.2416, 0.0091, 0.8779]], "relaxed_in": "r²SCAN", "starting_structure": "a measured one from the Crystallography Open Database"}, "ground_state": {"method": "r²SCAN", "program": "dft", "energy_above_hull_meV_per_atom": 0, "magnetic_order": "none"}, "notes_on_the_results": {"notes": ["By Löwdin's projections, B1's p orbital along the axis of Vzz holds 0.53 electrons, and the two across it 0.63 each on average; B2's p orbital along the axis of Vzz holds 0.58 electrons, and the two across it 0.58 each on average. These counts move charge from anions to cations, so they compare only between sites with like neighbours, and to about 0.03 electron. In our tests an imbalance of under 0.2 electron followed the gradient poorly.", "Where the asymmetry is near 1, Vzz's sign and axis say little."]}, "run_times": {"this_property": ["r²SCAN single point with electric field gradients (56 atoms, 72 k-points): 14 s on 16 vCPUs (AMD EPYC).", "r²SCAN single point (56 atoms, 72 k-points): 25 s on 16 vCPUs (AMD EPYC).", "Together these used 10 vCPU-minutes."]}}